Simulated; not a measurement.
{"formula": "CsB3O5", "space_group": "P2_12_12_1", "property": "an insulator's gap by self-consistent GW, the same whatever the starting functional", "method": {"name": "QSGW, starting from the crystal as relaxed in r²SCAN", "program": "VASP 6.6.1; our DFT code", "as_run": ["QSGW, by VASP on top of our DFT code's G₀W₀, on the structure that r²SCAN relaxed in our DFT code, without spin–orbit coupling or phonons. Starting from HSE06, the levels and orbitals are iterated in both G and the screening."], "by_quantity": ["band gap, least direct gap: QSGW"], "in_general": "Quasiparticle self-consistent GW iterates the levels and orbitals until they reproduce themselves, so it doesn't depend on the starting functional. Its screening lacks the attraction between electrons and holes and is too weak, so its gaps were 0.55 eV wider than measured ones on average over 154 crystals (Großmann and colleagues, 2025). Spin–orbit coupling and phonons, which both narrow gaps, are left out. Our DFT code calculates the first step and VASP the further cycles. Our own scripts extrapolate the first step in plane waves and k-points, add the cycles' change, corrected for their coarse mesh, and interpolate onto denser bands."}, "notes": ["QSGW, by VASP on top of our DFT code's G₀W₀, on the structure that r²SCAN relaxed in our DFT code, without spin–orbit coupling or phonons. Starting from HSE06, the levels and orbitals are iterated in both G and the screening."], "structure": {"cell": {"a": 6.047, "b": 8.48, "c": 9.599}, "sites": [["Cs", "4a", 0.0072, 0.2359, 0.1326], ["B", "4a", 0.0306, 0.9255, 0.8038], ["B", "4a", 0.071, 0.1472, 0.6445], ["B", "4a", 0.2364, 0.6275, 0.033], ["O", "4a", 0.0447, 0.7697, 0.7745], ["O", "4a", 0.0891, 0.5619, 0.944], ["O", "4a", 0.1277, 0.4804, 0.6026], ["O", "4a", 0.1682, 0.03, 0.7387], ["O", "4a", 0.2502, 0.2159, 0.5608]], "relaxed_in": "r²SCAN", "starting_structure": "a measured one from the Crystallography Open Database"}, "values": {"band_gap_by_QSGW_in_eV": 10.54, "least_direct_gap_by_QSGW_in_eV": 10.58}, "notes_on_the_results": {"notes": ["Band gap by QSGW: 10.54 eV, indirect, from the zone-boundary point k = (0, 0.5, 0) to Γ. The least direct gap is 10.58 eV, at Γ. Other k-points, in another valley or along a flat band, lie so near an edge in energy that whether the gap is direct is too close to tell. Taken at face value, the valence band is 0.03 eV lower at the zone-boundary point k = (0, 0.5, 0.5) than at the zone-boundary point k = (0, 0.5, 0). Here k is in the reciprocal axes of the conventional cell.", "Between the two edge states HSE06 gives a gap of 7.21 eV, one step of GW from it gives 9.25 and QSGW gives 10.54."], "on_the_method": {"caveats": ["The numerical error is about ±0.20 eV, its largest part from the first step's extrapolations."], "uncertainty_of_the_calculation": {"band gap": "0.2 eV"}}}, "run_times": {"this_calculation": ["Our DFT code, G₀W₀@HSE06 quasiparticle energies with their ground state (36 atoms, 8 k-points, 1,214 bands, 100 eV screening cutoff): 61 s on 16 vCPUs (AMD EPYC).", "Our DFT code, G₀W₀@HSE06 quasiparticle energies with their ground state (36 atoms, 16 k-points, 1,214 bands, 100 eV screening cutoff): 87 s on 60 vCPUs (AMD EPYC).", "Our DFT code, G₀W₀@r²SCAN quasiparticle energies with their ground state, 2 runs (36 atoms, 2 k-points): 36 s (1,214 bands, 100 eV screening cutoff) and 2.1 min (1,299 bands, 105 eV screening cutoff) on 4 vCPUs (AMD EPYC).", "Our DFT code, G₀W₀@r²SCAN quasiparticle energies with their ground state (36 atoms, 2 k-points, 2,465 bands, 165 eV screening cutoff): 86 s on 16 vCPUs (AMD EPYC).", "Our DFT code, G₀W₀@r²SCAN quasiparticle energies with their ground state (36 atoms, 2 k-points, 4,782 bands, 260 eV screening cutoff): 2.4 min on 60 vCPUs (AMD EPYC).", "Our DFT code, r²SCAN single point with band energies (36 atoms, 24 k-points, bands at 2 k-points): 13 s on 4 vCPUs (AMD EPYC)."]}}